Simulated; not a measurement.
{"material": "amorphous Si₆₀La₄₀ oxide", "family": "silicate glasses and oxynitrides", "design": {"base": "Si", "second": "La", "second_percent": 40, "third": null, "third_percent": 0, "fourth": null, "fourth_percent": 0, "nitrogen": 0}, "nominal_atomic_percent": {"La": 14.29, "O": 64.29, "Si": 21.43}, "method": "One cell of this glass, which learned potentials quenched from the melt and DFT then relaxed. One cell's values scatter about the glass's. Springs kept the hot anions from pairing. So fast a quench leaves more disorder than a real glass has, and the composition may really crystallise or unmix. VASP then calculated the cells in r²SCAN+rVV10 at one k-point, without spin. A cell counts as relaxed if no force is over 0.15 eV/Å. A learned potential proposes how the ions follow a strain or a field, and directions in which it slides are pinned. That can leave one cell's modulus a fifth too high. The moduli are Voigt's averages, an upper bound. Neighbours are counted within 1.32 times the cation's usual distance to its three nearest anions, and their means are over the cations. The mean bond length averages each kind of bond's median. The formation energy is from the elements' crystals and molecules, whose runs had their own cutoff and k-meshes, with no correction. The electrons' responses are plain r²SCAN's. The spectrum is of independent electrons on a finer mesh, with the empty bands raised by HSE06's shift. Tauc's line is fitted where α is 30,000 to 200,000 per cm, and no gap is given where it ends well below the cells' lowest transitions. The index is at 633 nm, from ε∞ in a finite field, with that spectrum's dispersion.", "check_against_measurements": {"summary": "Against measurements on dense films and bulk glasses of oxides and oxynitrides, this method's mean error, and its root-mean-square error in a change, were: density 1% low and 5% (45 cases); Young's modulus 18% low and 21% (29 cases); index 1% high and 3% (34 cases); dielectric constant κ 3% low and 37% (76 cases); Tauc gap 13% low and 23% (31 cases, and 1 with no value). Over amorphous materials of all sorts, they were 1% high and 2% for 50 bond lengths, and 1% high and 13% for 53 coordination numbers. No formation energy or thermal conductivity was compared.", "properties": {"density": {"bar": "met", "least_change_taken_as_resolved": "12%"}, "Young's modulus": {"bar": "missed, with an error in a change of 21% (23% among films), against a bar of 11% and 64% for predicting no change", "least_change_taken_as_resolved": "26%"}, "refractive index": {"bar": "missed, with an error in a change of 4.1% among films, against a bar of 3.5% and 19% for predicting no change", "least_change_taken_as_resolved": "7%"}, "dielectric constant κ": {"bar": "missed, with an error in a change of 37% (45% among films), against a bar of 15% and 90% for predicting no change", "least_change_taken_as_resolved": "57%"}, "Tauc gap": {"bar": "missed, with an error in a change of 23%, against a bar of 9% and 39% for predicting no change", "least_change_taken_as_resolved": "26%"}, "mean bond length": {"bar": "missed, with an error in a change of 2.7% among films, against a bar of 2% and 22% for predicting no change", "least_change_taken_as_resolved": "4%"}, "mean coordination number": {"bar": "missed, with an error in a change of 13% (15% among films), against a bar of 10% and 69% for predicting no change", "least_change_taken_as_resolved": "17%"}}}, "known_limit": "In the comparison with measurements, five of nine films with much La or Zr had a calculated κ of 1.6 to 1.8 times the measured one, though two of LaLuO₃ had a third too little. So a rise in κ that comes from adding either may not be real.", "atoms_in_the_cell": {"La": 14, "O": 63, "Si": 21}, "density_g_per_cm3": 4.401, "youngs_modulus_gpa": 72.19, "mean_coordination": 5.371, "mean_bond_length_angstrom": 2.119, "formation_energy_ev_per_atom": -3.324, "static_dielectric_constant": 12.062, "refractive_index": 1.779, "tauc_gap_ev": 6.338, "bulk_modulus_gpa": 67.247, "shear_modulus_gpa": 27.322, "electronic_dielectric_constant": 3.111, "hse06_gap_between_levels_at_gamma_ev": 5.749, "failures": [], "structure_from_the_learned_potential": {"cubic_cell_side_angstrom": 11.037, "positions_angstrom": {"La": [[8.325, 1.759, 9.865], [7.464, 4.818, 7.833], [0.806, 0.272, 4.04], [6.925, 8.291, 2.053], [0.358, 6.444, 8.153], [4.305, 2.64, 7.567], [8.25, 0.805, 6.383], [10.555, 3.598, 1.976], [3.811, 1.042, 0.121], [2.078, 5.962, 0.506], [10.637, 7.651, 2.923], [6.481, 7.964, 5.819], [8.697, 9.052, 9.204], [5.001, 0.198, 4.134]], "O": [[6.295, 9.351, 4.049], [10.73, 2.818, 6.008], [2.952, 10.578, 5.274], [9.495, 4.586, 4.346], [1.063, 10.358, 9.526], [2.434, 2.794, 6.279], [9.767, 5.066, 7.034], [5.667, 0.708, 6.556], [5.805, 3.856, 1.448], [5.499, 4.107, 6.08], [3.251, 3.163, 1.239], [2.69, 2.474, 9.627], [2.621, 5.651, 9.177], [2.823, 9.605, 0.306], [10.487, 8.477, 7.484], [2.796, 5.822, 4.214], [10.212, 10.531, 5.558], [3.178, 8.799, 9.093], [8.226, 9.339, 6.683], [4.488, 3.619, 3.676], [4.32, 8.007, 2.191], [7.358, 1.199, 4.199], [0.787, 4.053, 10.912], [9.867, 1.608, 3.237], [9.722, 0.188, 8.401], [3.749, 8.088, 4.556], [6.51, 8.726, 10.75], [4.326, 6.895, 7.589], [9.157, 8.554, 1.171], [0.966, 1.065, 7.532], [0.757, 5.529, 2.67], [1.86, 7.898, 1.976], [6.927, 7.252, 8.582], [7.322, 6.317, 0.013], [3.151, 10.459, 2.586], [7.629, 5.972, 5.721], [7.03, 4.255, 3.899], [3.912, 5.609, 2.052], [0.8, 3.628, 8.242], [9.352, 10.822, 10.926], [8.137, 6.641, 3.19], [0.142, 1.754, 9.925], [2.408, 8.428, 6.706], [4.811, 6.689, 10.185], [7.91, 2.201, 1.69], [8.518, 4.154, 10.091], [9.664, 7.945, 4.965], [1.05, 7.784, 10.231], [5.324, 6.154, 4.155], [4.975, 9.373, 7.333], [4.439, 0.507, 8.875], [9.672, 5.532, 1.064], [1.154, 8.946, 4.39], [6.128, 1.916, 10.739], [7.789, 2.551, 7.783], [7.015, 10.792, 8.585], [10.913, 10.2, 2.15], [8.292, 10.69, 2.286], [5.389, 1.26, 2.024], [9.522, 6.546, 9.574], [5.094, 4.57, 8.684], [0.723, 5.205, 5.415], [1.294, 3.315, 3.618]], "Si": [[1.196, 3.041, 9.741], [5.554, 4.506, 4.547], [4.304, 4.001, 2.083], [2.543, 9.012, 5.165], [1.029, 2.591, 6.964], [1.52, 4.868, 3.985], [9.773, 9.044, 6.111], [0.19, 0.492, 8.842], [6.349, 7.264, 10.102], [1.928, 9.1, 10.059], [3.701, 8.395, 7.666], [9.536, 10.129, 1.317], [3.929, 6.77, 3.445], [8.07, 5.454, 4.251], [8.82, 5.623, 10.744], [3.007, 9.025, 1.866], [10.368, 4.41, 5.722], [8.348, 1.161, 2.95], [5.541, 10.855, 7.937], [6.322, 2.337, 1.253], [4.189, 5.863, 8.895]]}}, "structure_relaxed_by_dft": {"cubic_cell_side_angstrom": 11.016, "positions_angstrom": {"La": [[8.298, 1.736, 9.847], [7.495, 4.819, 7.874], [0.806, 0.293, 4.015], [6.909, 8.303, 2.064], [0.363, 6.414, 8.126], [4.296, 2.645, 7.583], [8.241, 0.792, 6.368], [10.495, 3.619, 1.928], [3.788, 1.049, 0.11], [2.171, 5.912, 0.488], [10.633, 7.611, 2.899], [6.445, 7.936, 5.81], [8.666, 9.015, 9.178], [4.977, 0.233, 4.143]], "O": [[6.269, 9.369, 4.071], [10.713, 2.771, 5.969], [2.936, 10.58, 5.282], [9.474, 4.588, 4.331], [1.044, 10.32, 9.52], [2.448, 2.781, 6.251], [9.764, 5.023, 7.016], [5.645, 0.717, 6.546], [5.844, 3.882, 1.445], [5.47, 4.077, 6.083], [3.266, 3.269, 1.18], [2.673, 2.474, 9.607], [2.604, 5.604, 9.102], [2.803, 9.592, 0.315], [10.465, 8.458, 7.49], [2.797, 5.797, 4.188], [10.189, 10.501, 5.538], [3.174, 8.763, 9.093], [8.209, 9.296, 6.655], [4.478, 3.623, 3.652], [4.344, 8.054, 2.218], [7.353, 1.208, 4.181], [0.773, 4.087, 10.859], [9.863, 1.612, 3.201], [9.695, 0.189, 8.365], [3.728, 8.079, 4.574], [6.438, 8.717, 10.763], [4.312, 6.88, 7.549], [9.147, 8.519, 1.151], [0.986, 1.045, 7.522], [0.779, 5.489, 2.641], [1.905, 7.845, 1.992], [6.865, 7.247, 8.582], [7.276, 6.302, 0.019], [3.118, 10.471, 2.586], [7.614, 5.945, 5.758], [7.008, 4.259, 3.908], [3.986, 5.66, 2.052], [0.792, 3.613, 8.197], [9.336, 10.783, 10.878], [8.077, 6.667, 3.232], [0.132, 1.751, 9.91], [2.371, 8.42, 6.708], [4.746, 6.667, 10.176], [7.899, 2.172, 1.655], [8.533, 4.114, 10.174], [9.707, 7.877, 4.97], [1.06, 7.729, 10.226], [5.303, 6.155, 4.201], [4.954, 9.356, 7.32], [4.423, 0.493, 8.874], [9.638, 5.594, 1.114], [1.149, 8.941, 4.365], [6.096, 1.932, 10.695], [7.793, 2.563, 7.774], [7.004, 10.76, 8.562], [10.928, 10.183, 2.105], [8.298, 10.653, 2.278], [5.355, 1.29, 2.01], [9.464, 6.505, 9.543], [5.11, 4.565, 8.683], [0.747, 5.144, 5.389], [1.299, 3.258, 3.569]], "Si": [[1.176, 3.047, 9.706], [5.527, 4.502, 4.557], [4.34, 4.044, 2.062], [2.52, 9.014, 5.17], [1.039, 2.562, 6.931], [1.541, 4.813, 3.951], [9.765, 9.005, 6.095], [0.186, 0.481, 8.824], [6.288, 7.257, 10.106], [1.915, 9.065, 10.051], [3.678, 8.38, 7.653], [9.539, 10.092, 1.293], [3.925, 6.785, 3.45], [8.047, 5.458, 4.271], [8.79, 5.625, 10.764], [3.004, 9.025, 1.875], [10.361, 4.373, 5.695], [8.342, 1.152, 2.929], [5.524, 10.829, 7.923], [6.308, 2.349, 1.229], [4.175, 5.847, 8.852]]}}, "run_times": ["melt and quench on the learned potential PET-MAD-S 1.6 (with VASP's single points, to correct its pressure), 6 runs (98 atoms): 3,628 to 8,881 s each on 4 vCPUs (AMD EPYC, Intel Xeon).", "r²SCAN+rVV10 relaxation in VASP, 6 runs (98 atoms): 406 to 2,047 s each on 16 vCPUs (AMD EPYC, Intel Xeon).", "r²SCAN response to a field in VASP, 4 runs (98 atoms): 1,529 to 2,501 s each on 16 vCPUs (AMD EPYC).", "r²SCAN response to a field in VASP (again, by damped steps, as the Born charges had missed their sum rule) (98 atoms): 1,460 s on 16 vCPUs (AMD EPYC).", "r²SCAN+rVV10 force constants in VASP, 4 runs (98 atoms): 522 to 1,142 s each on 16 vCPUs (AMD EPYC, Intel Xeon).", "r²SCAN+rVV10 elastic constants in VASP, 6 runs (98 atoms): 989 to 2,021 s each on 16 vCPUs (AMD EPYC, Intel Xeon).", "HSE06 levels in VASP, 4 runs (98 atoms): 249 to 378 s each on 16 vCPUs (AMD EPYC).", "r²SCAN optical spectrum in VASP, 4 runs (98 atoms): 576 to 745 s each on 16 vCPUs (AMD EPYC, Intel Xeon)."]}